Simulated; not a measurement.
{"formula": "K4P21I", "space_group": "Cmcm", "property": "effective masses", "method": {"name": "r²SCAN+rVV10 without spin–orbit coupling or phonons, as the bare bands' conductivity masses, averaged over each edge's carriers at 300 K", "program": "The DFT code and BoltzTraP2 26.3.1", "known_error": "In our tests against HSE06 with spin–orbit coupling, r²SCAN's mean masses were 8% off for the electrons of 12 semiconductors and 13% off for the holes of nine, which were mostly too light."}, "notes": ["A carrier's mass is the harmonic mean over directions.", "The distance to the next band is the least at one k-point, among the states within 0.1 eV of the edge.", "Coordinates of k are in the reciprocal axes of the conventional cell.", "The remaining notes are on the crystal's structure and ground state.", "The gap in r²SCAN+rVV10 is typically 20 to 30% too narrow, by our tests."], "structure": {"cell": {"a": 21.839, "b": 12.762, "c": 9.739}, "sites": [["K", "8e", 0.1209, 0, 0], ["K", "8g", 0.0866, 0.3347, 0.25], ["P", "4c", 0, 0.5352, 0.25], ["P", "8f", 0, 0.3543, 0.5843], ["P", "8g", 0.1749, 0.5495, 0.25], ["P", "8g", 0.2193, 0.2261, 0.25], ["P", "8g", 0.227, 0.0582, 0.25], ["P", "16h", 0.0745, 0.2423, 0.6337], ["P", "16h", 0.1509, 0.3433, 0.5743], ["P", "16h", 0.2208, 0.2172, 0.583], ["I", "4c", 0, 0.0939, 0.25]], "relaxed_in": "r²SCAN+rVV10", "starting_structure": "a measured one from the Crystallography Open Database"}, "values": {"electron_mass_mₑ": 0.98, "electron_masses_by_direction_mₑ": {"along c": 0.59, "along b": 0.96, "along a": 3.1}, "electron_density_of_states_mass_mₑ": 1.1, "effective_density_of_conduction_states_at_300_K_per_cm3": 2.8e+19, "conduction_bottom_at": "zone-boundary point k = (1, 0, 0)", "distance_to_the_next_conduction_band_eV": 0.31, "hole_mass_mₑ": 1.7, "hole_masses_by_direction_mₑ": {"along c": 1.2, "along b": 1.5, "along a": 3.8}, "hole_density_of_states_mass_mₑ": 2.1, "effective_density_of_valence_states_at_300_K_per_cm3": 7.5e+19, "valence_top_at": "zone-boundary point k = (0.5, 0.5, 0)", "distance_to_the_next_valence_band_eV": 0.03}, "ground_state": {"method": "r²SCAN+rVV10", "program": "dft", "energy_above_hull_meV_per_atom": 0, "magnetic_order": "none"}, "run_times": {"this_property": ["r²SCAN+rVV10 single point with band energies, 5 runs (52 atoms, 8 k-points): from 20 s (bands at 16 k-points) to 2.6 min (bands at 320 k-points) on 16 vCPUs (AMD EPYC), summing to 8.6 min.", "BoltzTraP2, band interpolation and Boltzmann transport (52 atoms, 8 bands, 329 irreducible k-points): 4 s on 4 vCPUs (AMD EPYC).", "Together these used 2.3 vCPU-hours."]}}